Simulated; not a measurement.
{"formula": "Sr2NiRhGe2", "space_group": "Ibam", "property": "optical response and colour of a metal", "method": {"name": "r²SCAN+rVV10", "program": "dft", "known_error": "In our tests on 21 metals, its reflectance near 633 nm missed the measured one by 4 percentage points in the median, but by 19 to 28 in copper, TiN and AuAl₂, and in an earlier test by 38 in VN."}, "notes": ["The spectrum is that of independent particles, without local fields or spin–orbit coupling. The free electrons' damping isn't calculated, but taken as 0.1 eV. The transitions between bands are smeared by 0.1 eV, and their lifetimes, which would smooth peaks and dips, are left out.", "A reflectance is a flat surface's at normal incidence, and the colour is that of its mirror reflection in daylight. They and ε are means over polarisations. The film is free-standing and has that mean ε, and the sunlight is AM1.5G. The sphere is far smaller than the wavelength, and a value for a range is a mean over photon energy. The dip is the lowest clear local minimum from 390 to 750 nm, and its place is only rough.", "Local fields would change ε most for light polarised perpendicular to its layers.", "The lowest plasmon is taken as the first energy at which ε₁ rises through zero with an ε₂ under 2, or under 5 if that zero is sharp. The strongest peak of energy loss can lie far higher. Over 8 eV ε₁ often grazes zero, so the plasmon can be many eV wide, and another zero could have counted. Its energy hasn't been tested against measurement."], "structure": {"cell": {"a": 5.652, "b": 17.625, "c": 5.815}, "sites": [["Sr", "8j", 0.2477, 0.3472, 0], ["Ni", "4a", 0, 0, 0.25], ["Rh", "4b", 0.5, 0, 0.25], ["Ge", "8j", 0.2385, 0.0735, 0]], "relaxed_in": "r²SCAN+rVV10", "starting_structure": "a calculated one from the Alexandria database"}, "values": {"unscreened_plasma_energy_of_free_electrons_eV": 3.0, "least_unscreened_plasma_energy_over_polarisations_eV": 2.7, "polarisation_of_plasmon_and_onset": "along c", "lowest_plasmon_eV": 12.09, "interband_onset_eV": null, "reflectance_percent": {"450 nm": 36, "550 nm": 45, "633 nm": 55, "650 nm": 56}, "permittivity_at_633_nm": {"ε1": -4.1, "ε2": 11}, "dip_in_reflectance": {"wavelength_nm": 480, "reflectance_percent": 34}, "interband_ε2": {"0.5 eV": 31, "0.75 eV": 30, "1 eV": 29, "1.25 eV": 21, "1.5 eV": 17, "2 eV": 11, "3 eV": 7.5, "5 eV": 4.2}, "plasmonic_quality_−ε1/ε2_at_633_nm": 0.37, "colour_CIELAB": {"L*": 73, "a*": 7, "b*": 13, "C*": 14}, "sunlight_absorbed_by_an_opaque_piece_percent": 47, "daylight_through_a_10_nm_film_percent": 44, "width_of_hyperbolic_range_eV": 0.0, "absorption_of_a_small_sphere_in_water_um2_per_um3": {"400 to 700 nm": 26, "700 to 1350 nm": 7.3}, "mean_interband_ε2_from_800_to_2500_nm": 25}, "ground_state": {"method": "r²SCAN+rVV10", "program": "dft", "energy_above_hull_meV_per_atom": 48, "magnetic_order": "none"}, "notes_on_the_results": {"notes": ["The free electrons' plasma energy is 3.00 eV (2.7 along a, 2.7 along b and 3.5 along c). The plasmon is given for light polarised along c, where the crystal conducts best. That polarisation's ε₁ first rises through zero at 1.42 eV, but with an ε₂ of 19 that is too damped to count as a plasmon. The lowest zero that is sharp, or has little loss, is the plasmon at 12.09 eV.", "For light polarised along c, the ε₂ of the transitions between bands is already over 1 at 0.3 eV, the lowest energy that is looked at, so no onset is given. A clear window, in which it stays under 1 just above the plasmon, is looked for only where the plasmon lies under 5 eV.", "At 633 nm, depending on the polarisation, it reflects 53% along a, 60% along b and 54% along c, a contrast of 6 points by the unrounded values.", "Between 0.5 and 5 eV, a small sphere of it in water absorbs with its most prominent peak at 2.20 eV, where its cross-section for each volume is 33 μm² per μm³ and ε is −2.3 + 3.7i for the polarisation that absorbs most. By 5 eV that cross-section has risen further, to 67. The sphere's plasmon needs ε₁ near −3.5 and a small ε₂.", "From 2.45 eV to 5.95 eV, ε₁ is negative for one polarisation and positive for another, and that is the widest of several such stretches. But to count as hyperbolic it has to be larger in size than ε₂ in both, and no such range is 0.05 eV wide. Within that stretch it comes nearest at 3.92 eV, where ε is −2.5 + 5.1i along a, 4.0 + 7.8i along b and −2.2 + 6.0i along c."]}, "run_times": {"this_property": ["r²SCAN+rVV10 single point with independent-particle optics (12 atoms, 240 k-points, 120-point k-mesh for the optics, 205 bands, k·p interpolation between the k-points): 58 s on 16 vCPUs (Intel Xeon)."]}}